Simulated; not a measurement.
{"formula": "La2Ni4InGa", "space_group": "P-3m1", "property": "orbital make-up of the electronic states", "method": {"name": "r²SCAN, with Löwdin's projections of the states", "program": "our DFT code", "known_error": "In our tests on 61 crystals, our DFT code and VASP agreed within 0.05 eV on a centre and 1 point on a share nine times in ten, but another choice of orbitals often changes a share by 10 to 60% of itself, and typically moves a centre by 0.1 eV, or by 0.3 for an early metal's d and 0.7 for a metal's p."}, "notes": ["Our DFT code projects the states on free atoms' orbitals, made orthogonal by Löwdin's method, and our own script averages over energy, so counts and shares are approximate.", "A shell's centre is the mean energy of the middle 80% of its filled states, over all its element's atoms, and its marks are the means around their 10% and 90% points. Its count includes its share of the bonds, so a formally empty shell has one too.", "Energies are from the Fermi level, and states are counted down to −12 eV, or −17 for La 5d, In 5s, In 5p, Ga 4s and Ga 4p. A shell may have gaps between its marks, so its centre is a mean and needn't be a level. Weight in a distant band can pull a mark far out, and the centre too.", "Densities of states are of both spins, and are converged to about 5%, except beside narrow peaks and in dips. Those at the Fermi level are averaged over about 0.1 eV, so beside a steep edge they take in its tail.", "The rest of the states lies in shells that aren't named, such as most elements' outer s, or in no orbital, as between the atoms. Most metals' empty p shells aren't projected on, so their neighbours' counts and shares take in part of that weight.", "The d shell of La is wide enough to take in part of the neighbours' states, so its weight in the filled states and at the Fermi level can be too high.", "The f shell of La is empty in the free atom, so its count is mixed in from other states, and its weight in the filled states and at the Fermi level depends much on the projection.", "These states are calculated without spin–orbit coupling, which would split In 5p."], "structure": {"cell": {"a": 4.321, "c": 9.49}, "sites": [["La", "2d", "1/3", "2/3", 0.255], ["Ni", "2d", "1/3", "2/3", 0.5402], ["Ni", "2d", "1/3", "2/3", 0.9508], ["In", "1a", 0, 0, 0], ["Ga", "1b", 0, 0, 0.5]], "relaxed_in": "r²SCAN", "starting_structure": "a calculated one from the Open Quantum Materials Database"}, "values": {"filled_shells": {"La 5d": {"electrons_per_atom": 2.2, "centre_eV": -2.44, "lower_mark_eV": -5.9, "upper_mark_eV": -0.5}, "La 4f": {"electrons_per_atom": 0.2, "centre_eV": -1.71, "lower_mark_eV": -3.5, "upper_mark_eV": -0.3}, "Ni 3d": {"electrons_per_atom": 8.9, "centre_eV": -1.82, "lower_mark_eV": -2.9, "upper_mark_eV": -1.0}, "In 5s": {"electrons_per_atom": 1.2, "centre_eV": -6.52, "lower_mark_eV": -7.7, "upper_mark_eV": -3.1}, "In 5p": {"electrons_per_atom": 2.4, "centre_eV": -2.76, "lower_mark_eV": -4.9, "upper_mark_eV": -0.6}, "Ga 4s": {"electrons_per_atom": 1.2, "centre_eV": -7.02, "lower_mark_eV": -8.0, "upper_mark_eV": -3.7}, "Ga 4p": {"electrons_per_atom": 2.4, "centre_eV": -2.77, "lower_mark_eV": -4.6, "upper_mark_eV": -0.6}}, "states_at_the_fermi_level_per_eV_per_atom": 0.68, "mean_states_per_eV_per_atom_in_ranges_from_the_fermi_level": {"−1.5 to 0 eV": 1.37, "−0.3 to 0 eV": 0.57, "0 to 0.3 eV": 0.82, "0 to 1.5 eV": 0.65}, "shares_at_the_fermi_level_percent": {"Ni 3d": 37, "La 5d": 23, "In 5p": 11, "Ga 4p": 11, "La 4f": 3, "In 5s": 1, "Ga 4s": 1, "the rest": 13}, "states_at_the_fermi_level_per_eV_per_atom_of_its_element": {"La 5d": 0.63, "La 4f": 0.089, "Ni 3d": 0.49, "In 5s": 0.034, "In 5p": 0.62, "Ga 4s": 0.03, "Ga 4p": 0.58}}, "ground_state": {"method": "r²SCAN", "program": "our DFT code", "energy_above_hull_meV_per_atom": 72, "magnetic_order": "none"}, "notes_on_the_results": {"notes": ["Within 1.5 eV of the Fermi level the density of states, per eV and atom and averaged over about 0.1 eV, is highest (3.65) at −1.20 eV. It stays above half of that from −1.43 to −1.02 eV. Within 1.5 eV of the Fermi level it is lowest (0.19) at +1.45 eV."]}, "run_times": {"this_property": ["Our DFT code, r²SCAN single point with density of states (8 atoms, 400 k-points, 2,268-point k-mesh for the density of states): 14 s on 16 vCPUs (AMD EPYC)."]}}